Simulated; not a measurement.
{"formula": "Mg2GeO4", "space_group": "Fd-3m", "property": "point defect", "of": {"defect": "interstitial H"}, "method": {"name": "DD-RSH-CAM supercell at one k-point, with the atoms held where r²SCAN left them after a search in PBEsol, and corrected for its size", "program": "VASP 6.6.1, with our DFT code for the band gap and the permittivities, and pydefect 0.10.1 for the correction", "known_error": "This sort of defect wasn't checked systematically, but donors' levels deeper than 0.1 eV were 0.4 eV from measured ones on average, and anion vacancies' 0.2 eV."}, "notes": ["Charges from +1 to −1 were calculated, in a supercell of 84 atoms whose images lie 10.1 Å apart. There, at one mean-value k-point, away from Γ, VASP relaxed ten defect structures with PBEsol, and then, with r²SCAN, the best at each charge that the defect held. A relaxation stops, often at its first step in the second functional, once it is predicted to gain under 4 meV more in the first or 8 meV in the second, and that gain is counted. One that runs out of steps may have up to 50 meV left. The size correction (after Kumagai and Oba) uses a static permittivity of 8.0.", "VASP then ran DD-RSH-CAM on four of the defect's structures and on the perfect cell, with the atoms held. Those are the states that were stable in r²SCAN or might become so, and the hybrid hasn't tested any other charge. The valence-band top is the perfect cell's highest level, moved by r²SCAN's step from its k-point to the true top, and the gap of 7.2 eV is DD-RSH-CAM's by our DFT code. DD-RSH-CAM's share of exact exchange falls from 100% at short range to 32% at long range, which is the inverse of the crystal's electronic permittivity, and is half way between at 0.3 Å.", "Only its likeliest places were calculated, so a lower one may have been missed. Only the nearest neighbours are listed, so longer bonds may be left out.", "In our tests on nine oxides of Zn, Cd or main-group metals, DD-RSH-CAM's gap was always wider than the measured one, by 0.7 eV on average. So this gap may be too wide, and levels may lie nearer one edge or both than is given.", "The remaining notes are on the crystal's structure and ground state.", "The measured crystal that matches it was made under high pressure, and may be only metastable at normal pressure.", "The gap in r²SCAN is typically 20 to 30% too narrow, by our tests."], "caution": "Some of these results are doubtful; see the notes after them.", "structure": {"origin_choice": 2, "cell": {"a": 8.248}, "sites": [["Mg", "16c", 0, 0, 0], ["Ge", "8b", 0.375, 0.375, 0.375], ["O", "32e", 0.2502, 0.2502, 0.2502]], "relaxed_in": "r²SCAN", "starting_structure": "a measured one from the Crystallography Open Database"}, "values": {"host_band_gap_eV": 7.21, "stable_charges": [1, -1], "transition_levels": [{"charges": "+1/-1", "above_valence_band_eV": 5.92, "below_conduction_band_eV": 1.29}]}, "ground_state": {"method": "r²SCAN", "program": "our DFT code", "energy_above_hull_meV_per_atom": 0, "magnetic_order": "none"}, "notes_on_the_results": {"notes": ["As the Fermi level rises through the gap, the defect's charge goes from +1 to −1. (+1/−1) lies 5.92 eV above the valence-band top and 1.29 eV below the conduction-band bottom. It takes more than one electron at once (negative U), and there the charge 0 lies 0.54 eV higher.", "Counting from the valence-band top, the study from r²SCAN's energies, in HSE06's gap of 5.2 eV, has (+1/0) at 4.24 eV; (0/−1) unsettled at 4.48 eV. That puts (+1/0) 0.98 eV below HSE06's conduction-band bottom. That study's energy at a charge of 0 isn't plain r²SCAN's, whose self-interaction tends to spread a carrier. The trapped electron's energy is taken from its orbital, as calculated in the same structure without that carrier. Not all of that study's levels are settled.", "At a charge of +1, it has 1 O at 1.01 Å. At a charge of −1, it has 2 Ge at 1.63 Å.", "With self-interaction taken out, the study in r²SCAN traps an electron 0.98 eV from the conduction-band bottom, at a charge of 0. Methods can differ by half an eV or more on such a carrier, even on one structure.", "The remaining notes are on the crystal's structure and ground state.", "Learned potentials relaxed some other structures of this formula and put them higher, and DFT didn't calculate them, so one may still be lower."]}, "run_times": {"this_property": ["Our DFT code, r²SCAN DFPT permittivity and Born charges with their ground state (14 atoms, 4×4×4 k-mesh, 4×4×4 k-mesh for the field's response in a reduced basis): 2.4 min on 4 vCPUs (Intel Xeon).", "Our DFT code, RPA@r²SCAN dielectric matrix at one q-point with its ground state (14 atoms, 4 k-points, 1,259 empty bands, 150 eV screening cutoff): 11 s on 16 vCPUs (AMD EPYC).", "Our DFT code, DD-RSH-CAM single point (14 atoms, 4×4×4 k-mesh): 13 s on 16 vCPUs (AMD EPYC).", "Our DFT code, r²SCAN single point (14 atoms, 4×4×4 k-mesh): 2 s on 4 vCPUs (AMD EPYC).", "Our DFT code, HSE06 single point (14 atoms, 4×4×4 k-mesh): 8 s on 16 vCPUs (AMD EPYC).", "Our DFT code, r²SCAN single point with band energies (14 atoms, 5×5×5 k-mesh, bands at 4 k-points): 2 s on 4 vCPUs (AMD EPYC).", "Our DFT code, r²SCAN DFPT Γ-point phonons, permittivity and Born charges with their ground state (14 atoms, 4×4×4 k-mesh, 4×4×4 k-mesh for the field's response in a reduced basis): 1.7 min on 16 vCPUs (Intel Xeon).", "pydefect, finite-size charge corrections, 17 runs: 2 to 3 s each on 4 vCPUs, summing to 36 s.", "Its runs, timed or not, include those on the perfect crystal, and the semilocal search for the defect's structures."]}}